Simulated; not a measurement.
{"formula": "NaPaF6", "space_group": "Fm-3m", "property": "refractive index and optical absorption", "method": {"name": "r²SCAN by independent particles, moved to HSE06's gap, without excitons, local fields, phonons or spin–orbit coupling", "program": "dft", "known_error": "In our tests on 54 crystals with direct gaps over 1.2 eV, it missed the refractive index measured below the gap by 3% on average, while Abbe numbers were about a quarter too high, and absorption near the edge was often only half the measured."}, "notes": ["If p, d or f levels of Pa form a band edge, spin–orbit coupling mixes them, which can brighten a weak or forbidden transition, though not one that parity forbids. r²SCAN misplaces the f levels of Pa, so the transitions from or to them are unreliable.", "The onsets share the error of HSE06's gap. In our three tests on gaps that end in an empty f level, HSE06 without spin–orbit coupling lay 0 to 1.1 eV above the measured optical gap.", "The remaining notes are on the crystal's structure and ground state.", "Few compounds of Pa have been made, so a missing competing phase is likelier than usual.", "Where empty 5f levels set the gap, that in r²SCAN can be far narrower than a hybrid functional's, and we haven't tested it against measurement.", "With spin–orbit coupling a gap in r²SCAN is usually too narrow, so it needn't be nearer the real one than the gap without."], "caution": "Some of these results are doubtful; see the notes after them.", "values": {"refractive_index_at_long_wavelengths": 1.37, "electronic_permittivity": 1.89, "refractive_index_at_589_nm": 1.38, "abbe_number": 67, "onset_of_direct_absorption_at_1_per_μm_eV": 7.57, "onset_above_band_gap_eV": 0.6, "onset_of_direct_absorption_at_10_per_μm_eV": 7.91, "direct_absorption_at_589_nm_per_μm": 0, "efficiency_of_an_ideal_solar_cell_0.5_μm_thick_by_direct_absorption_percent": 0.0}, "structure": {"cell": {"a": 8.754}, "sites": [["Na", "4a", 0, 0, 0], ["Pa", "4b", 0.5, 0.5, 0.5], ["F", "24e", 0.2599, 0, 0]], "relaxed_in": "r²SCAN", "starting_structure": "a calculated one from the Open Quantum Materials Database"}, "ground_state": {"method": "r²SCAN", "program": "dft", "energy_above_hull_meV_per_atom": 38, "magnetic_order": "none"}, "notes_on_the_results": {"notes": ["Every transition is moved up by 1.91 eV, which makes the least direct gap 7.00 eV, as in HSE06. The band gap in HSE06 is 6.97 eV, and without phonons nothing is absorbed between the two.", "The transition across r²SCAN's least direct gap, at X, is forbidden or nearly so: its Kane energy 2|p|²/m is under 0.01 eV. The first transition at that point whose mean Kane energy is 1 eV or more lies 3.07 eV higher.", "Direct absorption that is under 1 per μm, but can still matter in a thick piece, begins at the least direct gap of 7.00 eV.", "Up to 14 eV, the mean ε₂, smoothed by 0.1 eV, has 6 peaks, of which the lowest in energy and the most prominent are 2.2 at 8.1 eV, 2.6 at 10.1 eV, 2.9 at 11.1 eV and 3.4 at 13.0 eV.", "Spin–orbit coupling, which is left out, narrows the least direct gap by 0.37 eV, and may move the onsets by as much.", "The remaining notes are on the crystal's structure and ground state.", "The crystal lies 38 meV per atom above another structure of this formula, one from our own calculations in space group P4_2/m."]}, "run_times": {"this_property": ["HSE06 single point with band energies (8 atoms, 3×3×3 k-mesh, bands at 3 k-points): 12 s on 16 vCPUs (Intel Xeon).", "r²SCAN single point with independent-particle optics (8 atoms, 5×5×5 k-mesh, 77 bands, k·p interpolation between the k-points): 25 s on 4 vCPUs (Intel Xeon).", "r²SCAN single point with independent-particle optics (8 atoms, 5×5×5 k-mesh, 1 k-point for the optics, 32 empty bands): 9 s on 4 vCPUs (Intel Xeon).", "Together these used 5.5 vCPU-minutes."]}}